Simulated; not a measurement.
{"formula": "KCr2Cl6", "space_group": "P-31m", "property": "band gap", "method": {"name": "HSE06, without phonons or spin–orbit coupling", "program": "dft", "known_error": "In our tests on 44 magnetic insulators of 3d metals, HSE06 missed the measured gap, mostly an edge of absorption, by 0.7 eV on average, and was usually too wide."}, "notes": ["The least direct gap is taken within one spin.", "HSE06 can hold up moments and open a false gap in a compound that is really a metal, as many with one d electron or a mixed valence are.", "The remaining notes are on the crystal's structure and ground state.", "r²SCAN+U+rVV10 can choose the wrong magnetic order, or give one to a crystal that really has none."], "caution": "The crystal's structure or ground state is in some doubt; see the notes after the results.", "structure": {"cell": {"a": 6.317, "c": 6.736}, "sites": [["K", "1a", 0, 0, 0], ["Cr", "2d", "1/3", "2/3", 0.5], ["Cl", "6k", 0.3699, 0, 0.2965]], "relaxed_in": "r²SCAN+U+rVV10 (U = 1 eV on Cr)", "starting_structure": "a calculated one from the Alexandria database"}, "values": {"band_gap_eV": 0.57, "gap_type": "indirect, but nearly direct", "least_direct_gap_eV": 0.59, "least_direct_gap_at": "L", "sizes_of_the_largest_moments_within_atomic_spheres_μB": {"Cr": 3.16}}, "ground_state": {"method": "r²SCAN+U+rVV10", "program": "dft", "energy_above_hull_meV_per_atom": 41, "band_gap_eV": 0.18, "magnetic_order": "ferromagnetic", "kind_of_order_is_decided_in_this_method": false}, "notes_on_the_results": {"notes": ["Both edges belong to the majority spin.", "The remaining notes are on the crystal's structure and ground state.", "The magnetic order is undecided, since the lowest states are too close to rank with confidence.", "In its magnetic order, a distortion strains the crystal by up to 1.7% and shifts atoms by up to 0.08 Å, which is averaged out in the structure that is given."]}, "run_times": {"this_property": ["HSE06 single point with band energies, 3 runs (9 atoms, 36 k-points, spin-polarised): from 24 s (bands at 7 k-points) to 41 s (bands at 5 k-points) on 16 vCPUs (Intel Xeon), summing to 97 s.", "PBEsol+U single point, 2 runs (9 atoms, 12 k-points, spin-polarised): 7 to 12 s each on 4 vCPUs (Intel Xeon).", "PBEsol+U search for the lowest filling of the orbitals (9 atoms, 12 k-points, spin-polarised, light settings): 30 s on 4 vCPUs (Intel Xeon).", "Together these used 29 vCPU-minutes."]}}